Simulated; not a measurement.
{"formula": "Y3RuAl3Sn2", "space_group": "P-62m", "property": "vacancy", "of": {"defect": "Y vacancy", "charge": 0}, "method": {"name": "r²SCAN supercell, relaxed in a fixed cell", "program": "dft", "known_error": "In 25 pure metals the vacancy's energy was 0.3 eV from the measured one on average and up to 1.1 eV off; no alloy or metallic compound was checked, and of magnetic compounds only two oxides, whose O vacancies were 0.3 and 0.9 eV too high."}, "notes": ["It is in a supercell of 54 atoms that repeats every 11.3 Å.", "In the compound the chemical potential of Y is at most its element's, and wherever it is lower, the vacancy costs less by as much.", "The values leave out spin–orbit coupling."], "values": {"formation_energy_with_its_atom_put_in_its_element_eV": 3.62, "the_same_with_no_atom_moved_eV": 3.8, "element_as": "hcp Y (space group P6_3/mmc, ferromagnetic in r²SCAN, unlike the real metal; the moments lower that metal by about 40 meV per Y atom)", "change_of_net_moment_muB": 0.0}, "structure": {"cell": {"a": 7.233, "c": 4.362}, "sites": [["Y", "3f", 0.3967, 0, 0], ["Ru", "1a", 0, 0, 0], ["Al", "3g", 0.7843, 0, 0.5], ["Sn", "2d", "1/3", "2/3", 0.5]], "relaxed_in": "r²SCAN", "starting_structure": "a calculated one from the Alexandria database"}, "ground_state": {"method": "r²SCAN", "program": "dft", "energy_above_hull_meV_per_atom": 51, "magnetic_order": "none"}, "notes_on_the_results": {"notes": ["Relaxing moves the nearest atoms: 1 Ru by 0.02 Å outwards; 4 Sn by 0.11 Å inwards; 4 Al by 0.02 Å inwards.", "A learned potential (PET-OMat) gave DFT its first guess, and found no other low minimum by pushing the atoms around this vacancy."]}, "run_times": {"this_property": ["The learned potential PET-OMat, relaxations of a supercell with a vacancy (53 atoms, 1 defect position): 30 s on 16 vCPUs (AMD EPYC).", "r²SCAN relaxation in a fixed cell, 2 runs (16 k-points): 52 s (53 atoms, 5 steps) and 73 s (54 atoms, 4 steps) on 16 vCPUs (Intel Xeon).", "r²SCAN single point, 4 runs (53 atoms): from 43 s (16 k-points) to 2.2 min (16 k-points, spin-polarised) on 16 vCPUs, summing to 6.5 min.", "r²SCAN single point, 2 runs (9 atoms): 10 s (96 k-points) and 38 s (750 k-points) on 4 vCPUs (Intel Xeon).", "Together these used 2.5 vCPU-hours.", "Its runs, timed or not, include those on the perfect crystal, but not any shared ones behind its element's energy."]}}